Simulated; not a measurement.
{"material": "amorphous Ga₀.₆Er₀.₄O₁.₀₉N₀.₂₇ on 4H-SiC", "family": "amorphous insulators on GaN and silicon carbide", "design": {"channel": "4H-SiC", "host": "Ga", "guest": "Er", "share": 0.4, "nitrogen": 0.2}, "what": "one cell of amorphous Ga₀.₆Er₀.₄O₁.₀₉N₀.₂₇", "formula": "Er20Ga30N14O54", "method": "Quenched from the melt with the learned potential PET-MAD, which also gave the vibrations, and relaxed with its cell in r²SCAN (our DFT code). The gap with vibrations is from one snapshot, so its difference from the gap at rest is noisy. A gap is at Γ. It passes over one filled level for every 20 anions, and up to as many empty ones that are spread over fewer than ten atoms. The optical permittivity is from r²SCAN in VASP.", "check_against_measurements": {"summary": "Barriers for holes were compared with 18 photoemission values from three groups, mostly of simple oxides on GaN. A change of insulator within one group's values was 0.63 eV off, against 1.03 eV for predicting no change, but among the metal oxides alone it was hardly better than predicting no change. Barriers for electrons failed the same check (1.6 eV off, no better than no change), and oxynitrides, the interface's own dipole and the other properties are unchecked.", "properties": {"barrier for holes": {"bar": "missed, with an error in a change of 0.63 eV, where 0.5 was allowed and predicting no change gives 1.03", "least_change_taken_as_resolved": "0.65 eV"}}, "failed": {"barrier for electrons": "an error in a change of 1.63 eV, against a bar of 0.50 and 1.60 for predicting no change"}}, "known_limit": "Against 12 measured cases on GaN and SiC, ten of this method's conduction edges were within about 0.8 eV, as often high as low. MgO's was about 3 eV too low, and that of an oxide of Al and Ti 1.5 eV too high. So a change in the barrier for electrons between insulators was no better than predicting none. Where our DFT code holds a lanthanide's 4f shell in the core, it uses pslibrary's PAW files with an added f projector. That projector was set by agreement with VASP, so a repeat in VASP isn't wholly independent.", "caveats": ["The learned potential treated Er as Y. DFT has Er with its 4f shell in the core, so the edges leave out any 4f levels.", "By our own rule, a cell is partly crystallised if its cations' strongest Bragg peak is over half a perfect crystal's. Glassy ones have 0.15 to 0.4 of it, and some lie between.", "The hybrid's gaps of these glasses can miss those of real films by about 2 eV either way. Silica's is 9.9 eV against a measured 8.9 (Afanas'ev and Stesmans, 2000), and MgO's barriers on GaN are 2.3 eV for holes and 0.1 for electrons, against a measured 1.2 and 2.8 (Supardan and colleagues, 2019)."], "quench_ps": 14.1, "partly_crystallised": false, "density_g_cm3": 6.827, "optical_permittivity_zz": 4.063, "gap_ev": {"r2scan": 2.639, "hse06": 3.537, "dielectric_dependent_pbe0": 4.229, "dielectric_dependent_pbe0_with_vibrations": 4.072}, "cations": {"Er": {"anions_around": 6.45, "median_bond_angstrom": 2.298}, "Ga": {"anions_around": 4.167, "median_bond_angstrom": 1.903}}, "largest_force_left_ev_angstrom": 0.017, "structure_from_learned_potential": {"lattice_angstrom": [[11.737, 0.0, 0.0], [0.0, 11.737, 0.0], [0.0, 0.0, 11.737]], "sites_fractional": [["Er", 0.1977, 0.4656, 0.1019], ["O", 0.6994, 0.058, 0.2218], ["Er", 0.4867, 0.7973, 0.9843], ["O", 0.2068, 0.6174, 0.2338], ["O", 0.3998, 0.8364, 0.3484], ["O", 0.2071, 0.2395, 0.5664], ["O", 0.2003, 0.1609, 0.3571], ["Ga", 0.5984, 0.7777, 0.7429], ["O", 0.6677, 0.19, 0.4586], ["Er", 0.3828, 0.6863, 0.237], ["N", 0.7957, 0.3483, 0.2511], ["Ga", 0.9766, 0.3, 0.0208], ["N", 0.7338, 0.8123, 0.4228], ["N", 0.2827, 0.37, 0.2904], ["Ga", 0.0477, 0.6492, 0.219], ["O", 0.3448, 0.7766, 0.8449], ["O", 0.0769, 0.9511, 0.7703], ["O", 0.2998, 0.0228, 0.8032], ["O", 0.9469, 0.9908, 0.1091], ["O", 0.7404, 0.6098, 0.2948], ["O", 0.8654, 0.9207, 0.8914], ["O", 0.1685, 0.9739, 0.2297], ["O", 0.7983, 0.4925, 0.4805], ["O", 0.7569, 0.7922, 0.6949], ["O", 0.4641, 0.3952, 0.7914], ["Er", 0.9452, 0.7959, 0.7681], ["Ga", 0.2937, 0.1699, 0.9262], ["O", 0.6893, 0.0956, 0.9524], ["Er", 0.2163, 0.1978, 0.1779], ["Er", 0.1718, 0.0511, 0.6486], ["Ga", 0.7895, 0.8895, 0.5494], ["Ga", 0.6863, 0.6563, 0.1544], ["Ga", 0.5834, 0.0779, 0.5429], ["O", 0.2148, 0.0696, 0.0223], ["Ga", 0.9673, 0.3699, 0.2693], ["O", 0.2517, 0.8713, 0.639], ["Ga", 0.7202, 0.4562, 0.3472], ["Ga", 0.0164, 0.9367, 0.237], ["O", 0.5462, 0.7193, 0.1577], ["O", 0.7636, 0.7979, 0.169], ["O", 0.557, 0.9159, 0.8213], ["Er", 0.0664, 0.8207, 0.4854], ["Er", 0.439, 0.4262, 0.9775], ["O", 0.9467, 0.6622, 0.561], ["Ga", 0.9149, 0.1988, 0.6817], ["O", 0.3024, 0.3011, 0.0317], ["N", 0.5911, 0.6626, 0.8552], ["N", 0.0609, 0.3103, 0.1537], ["Ga", 0.2858, 0.2813, 0.4267], ["O", 0.7172, 0.5441, 0.0524], ["Er", 0.3774, 0.2877, 0.6655], ["N", 0.9947, 0.3289, 0.7026], ["O", 0.5507, 0.7638, 0.5978], ["Er", 0.7319, 0.0036, 0.7945], ["Er", 0.718, 0.6538, 0.5495], ["Ga", 0.2191, 0.7164, 0.0104], ["Ga", 0.4397, 0.3936, 0.2515], ["Ga", 0.5456, 0.2554, 0.3872], ["Er", 0.3332, 0.0104, 0.3714], ["N", 0.3252, 0.8052, 0.0914], ["O", 0.1833, 0.6806, 0.5175], ["Ga", 0.2266, 0.8709, 0.8017], ["Ga", 0.0646, 0.3213, 0.5591], ["Er", 0.6974, 0.285, 0.8713], ["O", 0.1573, 0.9859, 0.4724], ["O", 0.1335, 0.8301, 0.9359], ["O", 0.9494, 0.0376, 0.3442], ["O", 0.4501, 0.1403, 0.9215], ["N", 0.1154, 0.6429, 0.7771], ["O", 0.3775, 0.0571, 0.1909], ["O", 0.937, 0.8885, 0.5979], ["N", 0.9923, 0.7835, 0.294], ["O", 0.5695, 0.9343, 0.0847], ["N", 0.2914, 0.5706, 0.9604], ["O", 0.2412, 0.2477, 0.7975], ["O", 0.3938, 0.6112, 0.4181], ["O", 0.4184, 0.2013, 0.4689], ["Ga", 0.2802, 0.9515, 0.1185], ["Ga", 0.2845, 0.6245, 0.8099], ["N", 0.8325, 0.334, 0.9823], ["Ga", 0.0284, 0.5731, 0.9019], ["Ga", 0.9491, 0.5328, 0.4585], ["Ga", 0.0944, 0.3079, 0.8214], ["O", 0.0751, 0.4226, 0.9334], ["O", 0.5961, 0.3269, 0.0351], ["Ga", 0.7341, 0.5799, 0.8927], ["Ga", 0.5372, 0.5335, 0.7484], ["O", 0.4188, 0.5042, 0.1462], ["O", 0.8833, 0.633, 0.8693], ["O", 0.0738, 0.6264, 0.0559], ["O", 0.7051, 0.0048, 0.6064], ["O", 0.5829, 0.5296, 0.5953], ["O", 0.6847, 0.461, 0.8039], ["O", 0.5048, 0.245, 0.236], ["O", 0.7825, 0.1728, 0.7439], ["O", 0.0015, 0.1187, 0.58], ["Er", 0.8035, 0.1624, 0.3305], ["Er", 0.0422, 0.0035, 0.9496], ["O", 0.9862, 0.2704, 0.4112], ["N", 0.5593, 0.4199, 0.3702], ["Ga", 0.8317, 0.7588, 0.3103], ["N", 0.0837, 0.4729, 0.5287], ["Er", 0.5888, 0.8936, 0.2874], ["O", 0.5208, 0.0034, 0.4234], ["Er", 0.7672, 0.9624, 0.0678], ["Er", 0.217, 0.525, 0.4023], ["Ga", 0.4769, 0.4956, 0.4866], ["Er", 0.37, 0.7433, 0.5593], ["N", 0.0048, 0.5222, 0.3072], ["O", 0.3835, 0.6004, 0.6915], ["O", 0.0383, 0.1908, 0.917], ["O", 0.4989, 0.124, 0.6739], ["Er", 0.5444, 0.1275, 0.0925], ["Ga", 0.0604, 0.1155, 0.4248], ["O", 0.3482, 0.4125, 0.5288], ["Ga", 0.0911, 0.5951, 0.6285], ["Ga", 0.7398, 0.3817, 0.0989], ["Ga", 0.4561, 0.037, 0.7995]]}, "structure_after_r2scan": {"lattice_angstrom": [[11.259, 0.298, -0.168], [0.298, 11.779, 0.032], [-0.168, 0.032, 11.926]], "sites_fractional": [["Er", 0.1996, 0.4691, 0.1156], ["O", 0.697, 0.0588, 0.2053], ["Er", 0.4849, 0.7923, 0.9779], ["O", 0.2149, 0.6171, 0.2398], ["O", 0.4252, 0.8333, 0.3118], ["O", 0.2193, 0.2286, 0.5714], ["O", 0.2217, 0.1519, 0.3634], ["Ga", 0.5976, 0.7792, 0.7443], ["O", 0.6889, 0.1722, 0.4451], ["Er", 0.3952, 0.6789, 0.2288], ["N", 0.8009, 0.3533, 0.249], ["Ga", 0.9906, 0.3042, 0.0205], ["N", 0.7269, 0.8188, 0.4246], ["N", 0.2869, 0.3642, 0.3028], ["Ga", 0.0491, 0.6535, 0.2255], ["O", 0.3439, 0.7727, 0.8323], ["O", 0.0587, 0.9718, 0.7748], ["O", 0.2835, 0.0229, 0.7928], ["O", 0.9464, 0.9769, 0.1014], ["O", 0.7403, 0.6156, 0.2911], ["O", 0.8537, 0.9287, 0.8896], ["O", 0.1779, 0.9545, 0.2347], ["O", 0.7965, 0.4966, 0.4773], ["O", 0.757, 0.7902, 0.6914], ["O", 0.494, 0.3844, 0.8006], ["Er", 0.9447, 0.8083, 0.7763], ["Ga", 0.263, 0.1833, 0.9348], ["O", 0.6711, 0.0984, 0.9481], ["Er", 0.2349, 0.2016, 0.1901], ["Er", 0.1553, 0.0431, 0.6415], ["Ga", 0.781, 0.8922, 0.5535], ["Ga", 0.6983, 0.6541, 0.1446], ["Ga", 0.5664, 0.089, 0.5405], ["O", 0.2099, 0.0662, 0.0337], ["Ga", 0.9758, 0.3721, 0.2688], ["O", 0.2189, 0.8573, 0.6418], ["Ga", 0.7238, 0.4635, 0.3417], ["Ga", 0.0182, 0.9316, 0.2337], ["O", 0.5436, 0.6856, 0.1185], ["O", 0.7559, 0.8009, 0.1713], ["O", 0.5511, 0.9151, 0.8231], ["Er", 0.0612, 0.8182, 0.4922], ["Er", 0.4233, 0.4175, 0.9724], ["O", 0.9368, 0.6648, 0.5495], ["Ga", 0.9019, 0.1958, 0.6665], ["O", 0.3008, 0.301, 0.0461], ["N", 0.5923, 0.6611, 0.8514], ["N", 0.0738, 0.3166, 0.155], ["Ga", 0.3019, 0.2739, 0.4374], ["O", 0.7508, 0.5402, 0.0513], ["Er", 0.3853, 0.2956, 0.6757], ["N", 0.9941, 0.3142, 0.6915], ["O", 0.5405, 0.7628, 0.602], ["Er", 0.7149, 0.0156, 0.7927], ["Er", 0.7167, 0.6594, 0.5501], ["Ga", 0.208, 0.7172, 0.0137], ["Ga", 0.4417, 0.3896, 0.2509], ["Ga", 0.5676, 0.2636, 0.3873], ["Er", 0.3223, 0.9817, 0.3652], ["N", 0.3229, 0.799, 0.0853], ["O", 0.1792, 0.6732, 0.5209], ["Ga", 0.2166, 0.8741, 0.8014], ["Ga", 0.0701, 0.3191, 0.555], ["Er", 0.6896, 0.2875, 0.8727], ["O", 0.1545, 0.9782, 0.4684], ["O", 0.1191, 0.8315, 0.9256], ["O", 0.9566, 0.0495, 0.3246], ["O", 0.4258, 0.1381, 0.9299], ["N", 0.107, 0.6448, 0.7741], ["O", 0.3857, 0.0514, 0.1967], ["O", 0.9367, 0.8891, 0.6039], ["N", 0.9916, 0.7864, 0.3013], ["O", 0.5621, 0.9303, 0.0758], ["N", 0.2793, 0.5696, 0.9624], ["O", 0.2562, 0.2906, 0.81], ["O", 0.3938, 0.6191, 0.4269], ["O", 0.4586, 0.223, 0.4941], ["Ga", 0.289, 0.9484, 0.1196], ["Ga", 0.2781, 0.6238, 0.8158], ["N", 0.8347, 0.2956, 0.9928], ["Ga", 0.0308, 0.5829, 0.9051], ["Ga", 0.9501, 0.5338, 0.4535], ["Ga", 0.092, 0.3238, 0.8136], ["O", 0.061, 0.4288, 0.9304], ["O", 0.5921, 0.335, 0.0345], ["Ga", 0.7423, 0.5834, 0.8962], ["Ga", 0.5532, 0.5269, 0.7535], ["O", 0.4046, 0.4924, 0.1422], ["O", 0.8833, 0.6534, 0.8752], ["O", 0.0692, 0.6326, 0.0635], ["O", 0.6897, 0.0066, 0.6105], ["O", 0.5897, 0.5302, 0.6003], ["O", 0.711, 0.4605, 0.8092], ["O", 0.5152, 0.2419, 0.2395], ["O", 0.7754, 0.178, 0.7457], ["O", 0.9876, 0.1172, 0.5618], ["Er", 0.803, 0.1636, 0.3057], ["Er", 0.037, 0.0134, 0.9496], ["O", 0.004, 0.2751, 0.4061], ["N", 0.5629, 0.4255, 0.3674], ["Ga", 0.826, 0.7614, 0.3145], ["N", 0.0876, 0.4708, 0.5327], ["Er", 0.588, 0.9125, 0.2869], ["O", 0.5042, 0.0066, 0.4257], ["Er", 0.7594, 0.9551, 0.0578], ["Er", 0.2219, 0.5242, 0.407], ["Ga", 0.4826, 0.4949, 0.489], ["Er", 0.3582, 0.7213, 0.589], ["N", 0.013, 0.5234, 0.3083], ["O", 0.3803, 0.5806, 0.7045], ["O", 0.0779, 0.2013, 0.9176], ["O", 0.4958, 0.1279, 0.6898], ["Er", 0.5374, 0.1265, 0.0887], ["Ga", 0.0659, 0.1176, 0.4164], ["O", 0.3508, 0.415, 0.5324], ["Ga", 0.0828, 0.5938, 0.629], ["Ga", 0.7454, 0.3771, 0.0952], ["Ga", 0.4435, 0.0422, 0.8084]]}, "run_times": ["r²SCAN and HSE06 on the channel's crystal in our DFT code (8 atoms): 8 s on 16 vCPUs (Intel Xeon).", "melt, quench and vibrations of the glass with PET-MAD, 6 runs (118 atoms): 2,318 to 2,436 s each on 4 vCPUs (AMD EPYC).", "r²SCAN relaxation of the glass in our DFT code, 6 runs (118 atoms): 229 to 570 s each on 16 vCPUs (AMD EPYC, Intel Xeon).", "levels of the glass in our DFT code, once with HSE06 and twice with dielectric-dependent PBE0, 6 runs (118 atoms): 442 to 750 s each on 16 vCPUs (AMD EPYC, Intel Xeon).", "melt and quench of the insulator on the channel with PET-MAD, 10 runs (285 atoms): 1,213 to 3,569 s each on 16 vCPUs (AMD EPYC).", "r²SCAN relaxation of the stack in our DFT code, 10 runs (381 atoms): 244 to 696 s each on 16 vCPUs (AMD EPYC, Intel Xeon)."]}